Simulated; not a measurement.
{"formula": "Sc2MgRh4Zn", "space_group": "R-3m", "property": "relaxed structure and formation energy", "method": {"name": "r²SCAN", "program": "dft", "known_error": "On alloys and other crystals with few anions or none in our tests, it missed measured formation enthalpies by 0.05 eV per atom and volumes by 1.5% on average. Its competing phases and elements may have used any of our builds. Put on one zero, their energies agreed within 0.13 meV per atom in nine of ten, but about one magnetic run in fifty ended in another state."}, "notes": ["A learned potential took the relaxation's first steps, and DFT finished it. No distortion of lower symmetry was looked for, except any that an order of spins or orbitals brings, so the crystal may be unstable against one.", "The hull is built from a list of measured and predicted phases of these elements, in the same method. Most of those were relaxed by a learned potential and then loosely by DFT, which in a few left the potential's cell as it was.", "In our tests the cohesive energies of 22 transition metals missed by 0.4 eV per atom on average, and a compound carries its elements' errors in proportion.", "The states at the Fermi level are averaged over about 0.1 eV.", "A label such as Rh1 counts that element's sites, in the structure's order.", "The formation energy is relative to hcp Sc (ferromagnetic in r²SCAN, unlike the real metal; the moments lower that metal by about 40 meV per Sc atom), hcp Mg, fcc Rh and hcp Zn.", "Our list of phases has no other structure of this formula, so none was compared."], "values": {"formation_energy_eV_per_atom": -0.831, "energy_above_hull_meV_per_atom": 3, "cohesive_energy_eV_per_atom": 4.96, "band_gap_eV": 0.0, "states_at_fermi_level_per_eV_per_atom": 0.41, "unenhanced_sommerfeld_coefficient_mJ_per_K2_per_mol_of_atoms": 0.96, "density_g_per_cm3": 8.09, "volume_Å3_per_atom": 15.18, "magnetic_order": "none", "dimensions_of_bonding": 3, "is_polar": false, "nearest_neighbours_Å": {"Sc–Rh": 2.64, "Rh–Zn": 2.67, "Mg–Rh": 2.71}, "neighbours": {"Sc": "8 Rh (1 at 2.64, 6 at 2.70 and 1 at 2.77 Å), 3 Zn at 3.10 Å and 3 Mg at 3.14 Å", "Mg": "8 Rh (6 at 2.71 and 2 at 2.73 Å) and 6 Sc at 3.14 Å", "Rh1": "4 Sc (1 at 2.64 and 3 at 2.70 Å), 3 Zn at 2.69 Å, 1 Mg at 2.73 Å and 6 Rh (3 at 3.09 and 3 at 3.12 Å)", "Rh2": "1 Zn at 2.67 Å, 4 Sc (3 at 2.70 and 1 at 2.77 Å), 3 Mg at 2.71 Å and 6 Rh (3 at 3.12 and 3 at 3.15 Å)", "Zn": "8 Rh (2 at 2.67 and 6 at 2.69 Å) and 6 Sc at 3.10 Å"}, "lowest_mixture_of_other_formulas": [{"formula": "ScMgRh2", "space_group": "Fm-3m", "share_of_atoms": 0.5, "formation_energy_eV_per_atom": -0.838, "structure_is_from": "the Materials Project"}, {"formula": "ScRh2Zn", "space_group": "P4/mmm", "share_of_atoms": 0.5, "formation_energy_eV_per_atom": -0.83, "structure_is_from": "OQMD"}], "energy_above_that_mixture_meV_per_atom": 3}, "structure": {"cell": {"a": 4.41, "c": 21.625}, "sites": [["Sc", "6c", 0, 0, 0.2482], ["Mg", "3a", 0, 0, 0], ["Rh", "6c", 0, 0, 0.1261], ["Rh", "6c", 0, 0, 0.3763], ["Zn", "3b", 0, 0, 0.5]], "relaxed_in": "r²SCAN", "before_relaxation": {"source": "a calculated one from the Alexandria database", "space_group": "R-3m", "cell": {"a": 4.443, "c": 21.845}, "sites": [["Sc", "6c", 0, 0, 0.2483], ["Mg", "3a", 0, 0, 0], ["Rh", "6c", 0, 0, 0.1258], ["Rh", "6c", 0, 0, 0.3761], ["Zn", "3b", 0, 0, 0.5]]}}, "notes_on_the_results": {"notes": ["No lower state came from starting with parallel spins."]}, "run_times": {"relaxation_and_ground_state": ["The learned potential PET-MAD, first guess at the structure, which DFT may not use (8 atoms): 10 s on 4 vCPUs (Intel Xeon).", "r²SCAN single point, 5 runs (8 atoms): from 7 s (256 k-points, light settings) to 21 s (864 k-points) on 4 vCPUs (AMD EPYC), summing to 55 s.", "r²SCAN relaxation (8 atoms, 338 k-points, 6 steps): 21 s on 4 vCPUs (AMD EPYC).", "r²SCAN single point with band energies (8 atoms, 392 k-points, bands at 180 k-points): 23 s on 4 vCPUs (AMD EPYC).", "Together these used 7.3 vCPU-minutes."]}}